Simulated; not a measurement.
{"material": "amorphous MgO on monolayer MoTe₂", "family": "amorphous insulators on monolayer channels", "design": {"channel": "MoTe2", "host": "Mg", "guest": null, "share": 0.5, "nitrogen": 0}, "what": "one periodic stack of amorphous MgO and monolayer MoTe₂, with two interfaces", "formula": "Mg90Mo12H8O94Te24", "method": "A stack is periodic, with one perfect trigonal prismatic sheet of 12 formula units between the two faces of a film of the insulator. The film was melted and quenched alone by the learned potential PET-MAD, with every mass set to 25 u, and four hydrogens on each face, which extra anions balance (two H₂O in an oxide). Restraints kept it within 21 Å, the anions apart, and each hydrogen on an anion near its face. That potential, with D3's dispersion, laid the sheet on the film and set the stack's height. Then r²SCAN+rVV10 relaxed its atoms for up to about eight steps at Γ, and r²SCAN at one other k-point lined up the sheet and the film's middle by the potentials at their atoms. The insulator's edges are medians over 6 cells of the glass alone, which PET-MAD quenched and r²SCAN relaxed. They are from PBE0 with 1/ε∞ of exact exchange, in one snapshot of PET-MAD's zero-point and 300 K vibrations. The sheet is cut from the 2H crystal, as r²SCAN+rVV10 relaxes that. Its edges are the free sheet's in HSE06, each moved as spin–orbit coupling moves r²SCAN's. The code is our DFT code, but for the crystal, the spin–orbit shifts and the glass's ε∞, which are VASP's.", "check_against_measurements": {"summary": "This method failed its check, against 20 barriers for holes by photoemission on MoS₂ and WS₂ of one or more layers. A change of insulator was 1.31 eV off (root mean square), where 0.5 was allowed and predicting no change gives 1.28. The values were 1.0 eV off, and the worst, one each of TiO₂ and ZnO, 2.5 eV. Three changes of channel on silica were 0.95 eV off, against 0.57. Six conduction edges by internal photoemission were from 0.4 eV too low to 1.4 eV too high. These figures are from before hydrogen was tethered to the anions in the melt. The channel's gap, which the barrier for electrons subtracts, is unchecked, as are the density, the permittivity and the bonds.", "properties": {}}, "caveats": ["The barriers rest on the dipoles of the film's faces, which the potential and the assumed amount of hydrogen set, and the standard errors leave that out. The potential feels no long-range field, and nothing keeps a film unpolarised. So a stack's barriers are for the film's middle, between faces whose own can differ by 2 eV. An insulator that is grown on a sheet may meet it quite differently, and its screening of the sheet's gap isn't included.", "A stack has a gap if r²SCAN gives it over 0.3 eV at its one k-point. The others are averaged in, and the mean is unsound if they are the majority.", "By our own rule, a cell is partly crystallised if its cations' strongest Bragg peak is over half a perfect crystal's. Glassy ones have 0.15 to 0.4 of it, and some lie between.", "The hybrid's gaps of these glasses can miss those of real films by about 2 eV either way. Silica's is 9.9 eV against a measured 8.9 (Afanas'ev and Stesmans, 2000).", "The quick quench leaves defects in some films, such as molecules of water, or silicon with under four anions."], "this_stack": {"electron_barrier_ev": 2.331, "hole_barrier_ev": 1.956, "r2scan_gap_at_one_k_point_ev": 1.403}, "mean_of_all_stacks": {"electron_barrier_ev": 2.377, "hole_barrier_ev": 1.91, "percent_with_a_gap": 100.0}, "partly_crystallised": false, "strongest_bragg_peak_of_the_cations": 0.318, "closest_pair_across_without_hydrogen": {"atoms": "Te–O", "angstrom": 3.02}, "hydrogens_on_no_anion": 0, "quench_ps": 15.9, "structure_from_learned_potential": {"lattice_angstrom": [[12.271, 0.0, 0.0], [-6.135, 10.627, 0.0], [0.0, 0.0, 27.264]], "sites_fractional": [["Mo", 0.1625, 0.6799, 0.0584], ["Te", 0.8316, 0.3461, 0.9903], ["Te", 0.8306, 0.3457, 0.1223], ["Mo", 0.3309, 0.0153, 0.0574], ["Te", 0.9986, 0.6805, 0.9911], ["Te", 0.9954, 0.6783, 0.1238], ["Mo", 0.1657, 0.1801, 0.0573], ["Te", 0.8301, 0.8435, 0.9928], ["Te", 0.8317, 0.8466, 0.1244], ["Mo", 0.3304, 0.5115, 0.0588], ["Te", 0.9971, 0.1785, 0.9916], ["Te", 0.9984, 0.1801, 0.1227], ["Mo", 0.4984, 0.8469, 0.0588], ["Te", 0.1653, 0.515, 0.9929], ["Te", 0.1629, 0.512, 0.1237], ["Mo", 0.4975, 0.347, 0.0562], ["Te", 0.1643, 0.0131, 0.9912], ["Te", 0.1653, 0.0142, 0.1235], ["Mo", 0.6662, 0.6798, 0.0587], ["Te", 0.3304, 0.3471, 0.9911], ["Te", 0.332, 0.3453, 0.1237], ["Mo", 0.8299, 0.0117, 0.058], ["Te", 0.5001, 0.6781, 0.9947], ["Te", 0.498, 0.6792, 0.1245], ["Mo", 0.6647, 0.1789, 0.0561], ["Te", 0.3307, 0.8478, 0.9935], ["Te", 0.3305, 0.8473, 0.1234], ["Mo", 0.8316, 0.513, 0.0567], ["Te", 0.4972, 0.179, 0.9902], ["Te", 0.5, 0.1824, 0.1219], ["Mo", 0.9986, 0.8464, 0.0579], ["Te", 0.6656, 0.514, 0.9911], ["Te", 0.6641, 0.5127, 0.1223], ["Mo", 0.9974, 0.3464, 0.0572], ["Te", 0.6632, 0.0095, 0.9913], ["Te", 0.6647, 0.0146, 0.1235], ["Mg", 0.0481, 0.7363, 0.8451], ["O", 0.1002, 0.7812, 0.7654], ["O", 0.4158, 0.234, 0.5449], ["Mg", 0.7763, 0.3152, 0.766], ["O", 0.3325, 0.3936, 0.4793], ["Mg", 0.8197, 0.1821, 0.8447], ["O", 0.5795, 0.0956, 0.4622], ["Mg", 0.8236, 0.1948, 0.3482], ["Mg", 0.0815, 0.7858, 0.5745], ["Mg", 0.4441, 0.8499, 0.7543], ["O", 0.6604, 0.7343, 0.6387], ["Mg", 0.6924, 0.0717, 0.7171], ["O", 0.3014, 0.3318, 0.3594], ["Mg", 0.2809, 0.5251, 0.7415], ["O", 0.9818, 0.2053, 0.8146], ["O", 0.4949, 0.2069, 0.4017], ["Mg", 0.0193, 0.2875, 0.746], ["Mg", 0.5795, 0.0975, 0.6179], ["O", 0.3778, 0.0302, 0.2338], ["O", 0.9023, 0.9139, 0.4633], ["O", 0.3863, 0.9549, 0.7169], ["Mg", 0.1093, 0.245, 0.3712], ["O", 0.7763, 0.4725, 0.7644], ["Mg", 0.3092, 0.2243, 0.49], ["O", 0.681, 0.6839, 0.5175], ["O", 0.852, 0.2398, 0.7219], ["Mg", 0.3459, 0.6613, 0.3296], ["O", 0.1417, 0.4129, 0.8749], ["O", 0.8809, 0.483, 0.6582], ["Mg", 0.5272, 0.5741, 0.8242], ["O", 0.1026, 0.4633, 0.7709], ["Mg", 0.8858, 0.5544, 0.4895], ["Mg", 0.3959, 0.2397, 0.3546], ["O", 0.0095, 0.5155, 0.4546], ["Mg", 0.8697, 0.311, 0.5516], ["Mg", 0.529, 0.0595, 0.826], ["Mg", 0.4078, 0.0406, 0.4359], ["O", 0.1165, 0.1446, 0.4979], ["O", 0.394, 0.2655, 0.6508], ["Mg", 0.8249, 0.5736, 0.7042], ["Mg", 0.3594, 0.3541, 0.7036], ["Mg", 0.6722, 0.7479, 0.2993], ["Mg", 0.0564, 0.5551, 0.6375], ["Mg", 0.364, 0.3304, 0.5895], ["Mg", 0.2593, 0.9505, 0.7658], ["Mg", 0.2147, 0.0372, 0.8574], ["O", 0.8371, 0.5381, 0.3286], ["O", 0.1044, 0.3522, 0.4239], ["O", 0.3851, 0.7261, 0.8953], ["Mg", 0.7211, 0.5934, 0.3585], ["O", 0.4114, 0.7601, 0.6284], ["O", 0.6933, 0.4151, 0.4866], ["Mg", 0.6084, 0.4591, 0.7585], ["Mg", 0.6115, 0.2147, 0.3442], ["Mg", 0.9748, 0.0439, 0.8199], ["O", 0.6135, 0.6265, 0.7618], ["Mg", 0.2904, 0.8114, 0.87], ["O", 0.9126, 0.7676, 0.698], ["Mg", 0.1197, 0.9652, 0.3475], ["O", 0.3806, 0.3328, 0.2464], ["O", 0.2984, 0.6951, 0.7321], ["Mg", 0.3544, 0.532, 0.5245], ["O", 0.7936, 0.3119, 0.3967], ["Mg", 0.3059, 0.7932, 0.6727], ["O", 0.565, 0.5615, 0.4075], ["O", 0.1403, 0.7403, 0.6427], ["O", 0.1146, 0.0159, 0.7979], ["O", 0.2507, 0.5122, 0.2925], ["O", 0.3994, 0.524, 0.6935], ["O", 0.4279, 0.8735, 0.8227], ["O", 0.6466, 0.4565, 0.5895], ["O", 0.3366, 0.8224, 0.3226], ["Mg", 0.2342, 0.108, 0.6413], ["Mg", 0.0902, 0.8322, 0.6849], ["Mg", 0.0762, 0.4472, 0.3044], ["O", 0.6365, 0.5843, 0.2942], ["Mg", 0.8207, 0.296, 0.6582], ["Mg", 0.7963, 0.4249, 0.2741], ["O", 0.377, 0.0846, 0.8201], ["Mg", 0.5943, 0.7288, 0.39], ["O", 0.177, 0.2232, 0.6049], ["Mg", 0.6182, 0.8059, 0.504], ["O", 0.188, 0.013, 0.703], ["O", 0.6615, 0.0446, 0.8627], ["Mg", 0.8753, 0.964, 0.3938], ["Mg", 0.8477, 0.8119, 0.6371], ["Mg", 0.0975, 0.0169, 0.4487], ["Mg", 0.383, 0.1801, 0.2616], ["Mg", 0.4923, 0.1492, 0.7239], ["O", 0.9322, 0.239, 0.5033], ["Mg", 0.0811, 0.0705, 0.5649], ["O", 0.7727, 0.7981, 0.3614], ["O", 0.1632, 0.4852, 0.6469], ["Mg", 0.5603, 0.4282, 0.2619], ["Mg", 0.3731, 0.4649, 0.4117], ["O", 0.7185, 0.9842, 0.5286], ["O", 0.2704, 0.234, 0.8568], ["Mg", 0.8781, 0.062, 0.4868], ["Mg", 0.5822, 0.6128, 0.6926], ["O", 0.6842, 0.2218, 0.5639], ["O", 0.5363, 0.765, 0.3247], ["O", 0.5785, 0.4359, 0.8323], ["O", 0.2875, 0.0759, 0.3196], ["Mg", 0.5139, 0.9076, 0.3286], ["O", 0.8397, 0.0989, 0.4144], ["O", 0.6929, 0.4227, 0.2211], ["O", 0.6211, 0.1475, 0.7676], ["Mg", 0.9258, 0.7742, 0.4351], ["Mg", 0.2124, 0.1424, 0.7497], ["Mg", 0.8291, 0.538, 0.5979], ["Mg", 0.1034, 0.339, 0.6037], ["Mg", 0.37, 0.8008, 0.562], ["O", 0.1755, 0.9814, 0.5868], ["Mg", 0.6573, 0.5516, 0.4644], ["Mg", 0.2743, 0.5825, 0.8532], ["O", 0.4258, 0.2732, 0.7499], ["Mg", 0.612, 0.6001, 0.5833], ["Mg", 0.3451, 0.5738, 0.6345], ["O", 0.8184, 0.5988, 0.424], ["O", 0.62, 0.2221, 0.669], ["O", 0.0844, 0.5865, 0.3564], ["O", 0.3455, 0.5094, 0.8113], ["Mg", 0.5864, 0.8426, 0.6552], ["Mg", 0.0063, 0.6463, 0.3051], ["O", 0.7555, 0.256, 0.2921], ["O", 0.3338, 0.6107, 0.4027], ["Mg", 0.8669, 0.8049, 0.5327], ["O", 0.8528, 0.8875, 0.7904], ["O", 0.8952, 0.7187, 0.5925], ["O", 0.9422, 0.9609, 0.8833], ["Mg", 0.1292, 0.314, 0.4911], ["O", 0.1711, 0.4523, 0.5394], ["O", 0.4539, 0.9893, 0.5668], ["Mg", 0.192, 0.3319, 0.8188], ["O", 0.9045, 0.9559, 0.5846], ["O", 0.0585, 0.0642, 0.3818], ["Mg", 0.1955, 0.7847, 0.3716], ["O", 0.9156, 0.2487, 0.6098], ["Mg", 0.4352, 0.2672, 0.8215], ["O", 0.9853, 0.51, 0.2582], ["Mg", 0.6571, 0.0236, 0.4212], ["Mg", 0.3335, 0.0464, 0.5479], ["Mg", 0.6787, 0.8035, 0.7738], ["O", 0.4248, 0.5112, 0.5855], ["O", 0.6801, 0.0243, 0.6432], ["Mg", 0.6491, 0.2749, 0.4417], ["Mg", 0.3102, 0.3973, 0.2918], ["Mg", 0.6019, 0.3208, 0.5437], ["Mg", 0.973, 0.8475, 0.7636], ["O", 0.3131, 0.8496, 0.4301], ["Mg", 0.102, 0.5607, 0.5213], ["Mg", 0.8094, 0.7931, 0.8557], ["O", 0.1443, 0.6385, 0.8422], ["O", 0.4298, 0.7176, 0.5144], ["Mg", 0.022, 0.4457, 0.8352], ["O", 0.8408, 0.3535, 0.8367], ["Mg", 0.8998, 0.5041, 0.3909], ["O", 0.5332, 0.2857, 0.3043], ["O", 0.1089, 0.821, 0.3108], ["Mg", 0.4021, 0.7595, 0.4468], ["Mg", 0.2787, 0.9236, 0.2874], ["O", 0.0973, 0.8639, 0.4098], ["Mg", 0.1448, 0.6451, 0.7673], ["Mg", 0.6121, 0.0623, 0.5262], ["Mg", 0.7674, 0.493, 0.8353], ["O", 0.6293, 0.7541, 0.8474], ["O", 0.1905, 0.2884, 0.7444], ["Mg", 0.5798, 0.3527, 0.6492], ["O", 0.2704, 0.0375, 0.478], ["Mg", 0.1723, 0.8332, 0.4737], ["O", 0.9878, 0.7527, 0.5008], ["O", 0.6439, 0.4974, 0.6889], ["Mg", 0.9244, 0.2935, 0.4373], ["O", 0.9982, 0.2781, 0.329], ["O", 0.8711, 0.673, 0.849], ["Mg", 0.1471, 0.523, 0.4105], ["O", 0.6319, 0.0639, 0.3533], ["O", 0.1999, 0.7482, 0.5339], ["O", 0.9386, 0.501, 0.5553], ["Mg", 0.8154, 0.0578, 0.5943], ["O", 0.1808, 0.8759, 0.8789], ["Mg", 0.5601, 0.8615, 0.8641], ["O", 0.5867, 0.8452, 0.4351], ["O", 0.6081, 0.8822, 0.7303], ["H", 0.3887, 0.0065, 0.2016], ["H", 0.7232, 0.1983, 0.2651], ["H", 0.0126, 0.5197, 0.2247], ["H", 0.6617, 0.3504, 0.2002], ["H", 0.9428, 0.9954, 0.9148], ["H", 0.2908, 0.2754, 0.8884], ["H", 0.3873, 0.6984, 0.9282], ["H", 0.1186, 0.3766, 0.907]]}, "structure_after_r2scan": {"lattice_angstrom": [[12.271, 0.0, 0.0], [-6.135, 10.627, 0.0], [0.0, 0.0, 27.264]], "sites_fractional": [["Mo", 0.1821, 0.7243, 0.0618], ["Te", 0.8512, 0.3941, 0.9966], ["Te", 0.8515, 0.3932, 0.1278], ["Mo", 0.3478, 0.0589, 0.0615], ["Te", 0.0161, 0.727, 0.996], ["Te", 0.0177, 0.7262, 0.1286], ["Mo", 0.1868, 0.2263, 0.0632], ["Te", 0.8507, 0.8936, 0.9995], ["Te", 0.8535, 0.8945, 0.1298], ["Mo", 0.3483, 0.5587, 0.0634], ["Te", 0.0175, 0.2252, 0.9979], ["Te", 0.0198, 0.2284, 0.129], ["Mo", 0.5214, 0.897, 0.0632], ["Te", 0.1835, 0.5592, 0.9965], ["Te", 0.1828, 0.5601, 0.1293], ["Mo", 0.5193, 0.3983, 0.063], ["Te", 0.1836, 0.0602, 0.9954], ["Te", 0.1866, 0.0608, 0.1296], ["Mo", 0.6876, 0.7251, 0.0644], ["Te", 0.3513, 0.3945, 0.997], ["Te", 0.3513, 0.3945, 0.1301], ["Mo", 0.8491, 0.0608, 0.0642], ["Te", 0.5228, 0.727, 0.0005], ["Te", 0.5184, 0.7268, 0.1292], ["Mo", 0.6851, 0.2252, 0.0623], ["Te", 0.3521, 0.8933, 0.9965], ["Te", 0.3491, 0.891, 0.1263], ["Mo", 0.8489, 0.5603, 0.0629], ["Te", 0.5181, 0.2288, 0.9969], ["Te", 0.5151, 0.2256, 0.1263], ["Mo", 0.021, 0.8956, 0.0631], ["Te", 0.6854, 0.5616, 0.9961], ["Te", 0.685, 0.5607, 0.1306], ["Mo", 0.0189, 0.3945, 0.0625], ["Te", 0.686, 0.0605, 0.996], ["Te", 0.6839, 0.0616, 0.1303], ["Mg", 0.0496, 0.7343, 0.8483], ["O", 0.1003, 0.7748, 0.7751], ["O", 0.4045, 0.2199, 0.5459], ["Mg", 0.7807, 0.3094, 0.7659], ["O", 0.327, 0.383, 0.4774], ["Mg", 0.823, 0.1726, 0.8436], ["O", 0.5709, 0.0829, 0.4603], ["Mg", 0.8146, 0.1839, 0.3455], ["Mg", 0.0627, 0.7517, 0.5662], ["Mg", 0.4434, 0.8423, 0.7538], ["O", 0.6535, 0.7237, 0.6374], ["Mg", 0.6938, 0.0638, 0.7165], ["O", 0.2923, 0.3226, 0.3562], ["Mg", 0.2818, 0.5216, 0.744], ["O", 0.9844, 0.1927, 0.8146], ["O", 0.4829, 0.1939, 0.4007], ["Mg", 0.022, 0.2825, 0.7468], ["Mg", 0.5742, 0.0884, 0.6171], ["O", 0.392, 0.031, 0.2367], ["O", 0.8949, 0.904, 0.4615], ["O", 0.3838, 0.949, 0.7171], ["Mg", 0.1002, 0.2342, 0.3683], ["O", 0.785, 0.4701, 0.7647], ["Mg", 0.3021, 0.213, 0.49], ["O", 0.6729, 0.6728, 0.5152], ["O", 0.8545, 0.2328, 0.7212], ["Mg", 0.338, 0.6512, 0.327], ["O", 0.1411, 0.4043, 0.8776], ["O", 0.8794, 0.4747, 0.6568], ["Mg", 0.5305, 0.5681, 0.825], ["O", 0.102, 0.4569, 0.7731], ["Mg", 0.8736, 0.54, 0.4863], ["Mg", 0.3856, 0.2292, 0.3541], ["O", 0.9971, 0.4994, 0.4509], ["Mg", 0.8602, 0.2996, 0.5496], ["Mg", 0.5337, 0.0513, 0.8261], ["Mg", 0.3987, 0.0282, 0.4353], ["O", 0.1111, 0.1334, 0.4973], ["O", 0.3904, 0.2653, 0.6515], ["Mg", 0.8321, 0.5718, 0.7032], ["Mg", 0.3634, 0.3536, 0.7059], ["Mg", 0.6679, 0.7428, 0.2983], ["Mg", 0.0571, 0.5486, 0.6402], ["Mg", 0.3589, 0.324, 0.5891], ["Mg", 0.2535, 0.9416, 0.7641], ["Mg", 0.2231, 0.0309, 0.8584], ["O", 0.8302, 0.5285, 0.3252], ["O", 0.0964, 0.3406, 0.4213], ["O", 0.3899, 0.7255, 0.8983], ["Mg", 0.7135, 0.5832, 0.3556], ["O", 0.4055, 0.7515, 0.6288], ["O", 0.6802, 0.4025, 0.4848], ["Mg", 0.6183, 0.458, 0.7595], ["Mg", 0.6042, 0.2072, 0.3429], ["Mg", 0.9814, 0.0317, 0.8194], ["O", 0.6157, 0.6202, 0.7623], ["Mg", 0.2939, 0.808, 0.8694], ["O", 0.9214, 0.7662, 0.6914], ["Mg", 0.1114, 0.9557, 0.3452], ["O", 0.3754, 0.3253, 0.2422], ["O", 0.2937, 0.6889, 0.7323], ["Mg", 0.3457, 0.5207, 0.5232], ["O", 0.7814, 0.3003, 0.3938], ["Mg", 0.2994, 0.7871, 0.6727], ["O", 0.5561, 0.5508, 0.4042], ["O", 0.1384, 0.7323, 0.6374], ["O", 0.1286, 0.0148, 0.798], ["O", 0.2441, 0.5032, 0.2886], ["O", 0.4002, 0.5219, 0.695], ["O", 0.4327, 0.8651, 0.8227], ["O", 0.6386, 0.4458, 0.5888], ["O", 0.3284, 0.812, 0.3193], ["Mg", 0.23, 0.112, 0.6422], ["Mg", 0.089, 0.8526, 0.6581], ["Mg", 0.0693, 0.4376, 0.3011], ["O", 0.6346, 0.5806, 0.2908], ["Mg", 0.8195, 0.2877, 0.6575], ["Mg", 0.7905, 0.4156, 0.2708], ["O", 0.3849, 0.0778, 0.823], ["Mg", 0.5859, 0.7189, 0.388], ["O", 0.1708, 0.2148, 0.6031], ["Mg", 0.6089, 0.7947, 0.5025], ["O", 0.1738, 0.0047, 0.7018], ["O", 0.6656, 0.0361, 0.8639], ["Mg", 0.8678, 0.9546, 0.3923], ["Mg", 0.838, 0.7999, 0.634], ["Mg", 0.0893, 0.0062, 0.4473], ["Mg", 0.38, 0.1748, 0.2608], ["Mg", 0.4943, 0.1411, 0.7248], ["O", 0.9231, 0.2281, 0.5009], ["Mg", 0.0729, 0.0603, 0.5647], ["O", 0.7659, 0.7892, 0.36], ["O", 0.1596, 0.4739, 0.646], ["Mg", 0.5546, 0.4227, 0.2606], ["Mg", 0.3644, 0.4544, 0.4094], ["O", 0.709, 0.9725, 0.5275], ["O", 0.2752, 0.2289, 0.8583], ["Mg", 0.8658, 0.051, 0.4847], ["Mg", 0.583, 0.6068, 0.693], ["O", 0.6747, 0.2096, 0.5619], ["O", 0.5289, 0.756, 0.3225], ["O", 0.582, 0.4283, 0.8323], ["O", 0.2779, 0.0685, 0.3166], ["Mg", 0.506, 0.8986, 0.3242], ["O", 0.8302, 0.0886, 0.4117], ["O", 0.6804, 0.4068, 0.218], ["O", 0.6252, 0.1403, 0.7674], ["Mg", 0.9175, 0.7628, 0.4322], ["Mg", 0.2189, 0.1415, 0.7497], ["Mg", 0.8216, 0.526, 0.5968], ["Mg", 0.097, 0.3304, 0.6017], ["Mg", 0.3594, 0.7869, 0.5618], ["O", 0.1627, 0.9668, 0.5928], ["Mg", 0.6462, 0.5398, 0.4617], ["Mg", 0.2769, 0.5758, 0.8583], ["O", 0.4218, 0.2602, 0.7506], ["Mg", 0.604, 0.5897, 0.5813], ["Mg", 0.342, 0.5658, 0.6353], ["O", 0.8087, 0.587, 0.4213], ["O", 0.6165, 0.2143, 0.6684], ["O", 0.0775, 0.5764, 0.3531], ["O", 0.3472, 0.5046, 0.8143], ["Mg", 0.5811, 0.8336, 0.6545], ["Mg", 0.0001, 0.6374, 0.3019], ["O", 0.746, 0.2459, 0.2892], ["O", 0.3251, 0.6, 0.4001], ["Mg", 0.8592, 0.7951, 0.5298], ["O", 0.8643, 0.8738, 0.7877], ["O", 0.8886, 0.7076, 0.5896], ["O", 0.9474, 0.945, 0.8819], ["Mg", 0.1207, 0.3012, 0.4887], ["O", 0.1621, 0.4392, 0.537], ["O", 0.4438, 0.9766, 0.5668], ["Mg", 0.1931, 0.3246, 0.8205], ["O", 0.8967, 0.945, 0.5831], ["O", 0.051, 0.0547, 0.3801], ["Mg", 0.1889, 0.7749, 0.3686], ["O", 0.9089, 0.2391, 0.6076], ["Mg", 0.439, 0.2592, 0.8223], ["O", 0.979, 0.5013, 0.2548], ["Mg", 0.6468, 0.0113, 0.4182], ["Mg", 0.3209, 0.0313, 0.5496], ["Mg", 0.6868, 0.7987, 0.7736], ["O", 0.4175, 0.503, 0.5844], ["O", 0.6755, 0.0158, 0.6428], ["Mg", 0.6383, 0.262, 0.4405], ["Mg", 0.3018, 0.3868, 0.2886], ["Mg", 0.5922, 0.3094, 0.5431], ["Mg", 0.9955, 0.8551, 0.754], ["O", 0.306, 0.8389, 0.427], ["Mg", 0.0917, 0.5447, 0.5175], ["Mg", 0.8159, 0.7788, 0.8532], ["O", 0.1491, 0.6327, 0.846], ["O", 0.4212, 0.7063, 0.5131], ["Mg", 0.0243, 0.4428, 0.8378], ["O", 0.8428, 0.3437, 0.8372], ["Mg", 0.8903, 0.4926, 0.3877], ["O", 0.5262, 0.2823, 0.3043], ["O", 0.102, 0.813, 0.3072], ["Mg", 0.3929, 0.7477, 0.4453], ["Mg", 0.2737, 0.9172, 0.2853], ["O", 0.0899, 0.8542, 0.4071], ["Mg", 0.1452, 0.6411, 0.771], ["Mg", 0.6008, 0.0491, 0.5248], ["Mg", 0.7715, 0.4815, 0.8368], ["O", 0.6375, 0.7488, 0.8476], ["O", 0.195, 0.2869, 0.7455], ["Mg", 0.5763, 0.3462, 0.6497], ["O", 0.2605, 0.0221, 0.4788], ["Mg", 0.1656, 0.8221, 0.4703], ["O", 0.98, 0.7407, 0.4977], ["O", 0.647, 0.4921, 0.6895], ["Mg", 0.9165, 0.2851, 0.4353], ["O", 0.9895, 0.2678, 0.3257], ["O", 0.8709, 0.6543, 0.858], ["Mg", 0.1384, 0.5111, 0.4074], ["O", 0.6222, 0.0537, 0.3505], ["O", 0.1921, 0.7326, 0.529], ["O", 0.9287, 0.4922, 0.5514], ["Mg", 0.8079, 0.0477, 0.5927], ["O", 0.1851, 0.8716, 0.885], ["Mg", 0.5638, 0.8526, 0.8638], ["O", 0.578, 0.8339, 0.4335], ["O", 0.6097, 0.8745, 0.7304], ["H", 0.4185, 0.0108, 0.2067], ["H", 0.7059, 0.1837, 0.2639], ["H", 0.0084, 0.5114, 0.2216], ["H", 0.6382, 0.3211, 0.2065], ["H", 0.9457, 0.9729, 0.9145], ["H", 0.2992, 0.274, 0.8891], ["H", 0.3936, 0.703, 0.9318], ["H", 0.1135, 0.3597, 0.9082]]}, "definitions": "The barrier for holes is the channel's valence edge less the insulator's, and that for electrons is the insulator's conduction edge less the channel's. By our own rule, the glass's valence edge passes over one filled level for every 20 anions, which in oxides usually puts it 0.2 to 0.7 eV under the highest, and with nitrogen can put it further. Its conduction edge passes over up to as many empty levels that are spread over fewer than ten atoms.", "run_times": ["r²SCAN and HSE06 on the channel in our DFT code, 2 runs (3 to 12 atoms): 17 to 235 s each on 16 vCPUs (AMD EPYC, Intel Xeon).", "melt, quench and vibrations of the glass with PET-MAD, 6 runs (132 atoms): 2,167 to 2,276 s each on 4 vCPUs (AMD EPYC).", "r²SCAN relaxation of the glass in our DFT code, 6 runs (132 atoms): 111 to 925 s each on 16 vCPUs (AMD EPYC, Intel Xeon).", "levels of the glass in our DFT code, once with HSE06 and twice with dielectric-dependent PBE0, 6 runs (132 atoms): 323 to 548 s each on 16 vCPUs (AMD EPYC).", "melt and quench of the film with PET-MAD, 16 runs (192 atoms): 2,750 to 3,723 s each on 4 vCPUs (AMD EPYC).", "relaxation of the sheet on the film with PET-MAD and D3, 16 runs (228 atoms): 575 to 1,003 s each on 4 vCPUs (AMD EPYC).", "r²SCAN+rVV10 relaxation of the stack in our DFT code, 16 runs (228 atoms): 122 to 346 s each on 16 vCPUs (AMD EPYC, Intel Xeon)."]}